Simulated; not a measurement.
{"formula": "Hf4CoGa", "space_group": "P4/mcc", "property": "magnetic ground state among collinear orders", "method": {"name": "r²SCAN", "program": "dft", "known_error": "On metals of V to Ni other than oxides and halides in our tests, it told rightly whether a magnet has a net moment or is an antiferromagnet in 82 of 96, made strong magnets' net moments 14% too large on average, and gave moments to 13 of 22 that have no magnetic order. Its competing phases and elements may have used any of our builds. Put on one zero, their energies agreed within 0.13 meV per atom in nine of ten, but about one magnetic run in fifty ended in another state."}, "notes": ["The moments are spins alone, and a site's is that within a sphere whose radius is about 0.4 of its atom's shortest bond.", "The values leave out spin–orbit coupling.", "r²SCAN puts the magnetic metals Cr, Fe and Co too low in energy beside many of their compounds, so one that has been made can seem unstable, most of all where that element is among its competing phases.", "Plain r²SCAN's moments in the antiferromagnetic metals that we tested were about right where the measured ones are large, but 1 to 2 μB too high where those are about 2 μB or less. Plain r²SCAN also gives moments, small or large, to many metals that have no magnetic order."], "values": {"magnetic_order": "antiferromagnetic", "kind_of_order_is_decided_in_this_method": false, "net_moment_μB_per_formula_unit": 0.0, "site_moments_μB": {"Co": [0.16, -0.16]}}, "structure": {"cell": {"a": 6.469, "c": 5.392}, "sites": [["Hf", "8m", 0.1504, 0.3221, 0], ["Co", "2a", 0, 0, 0.25], ["Ga", "2c", 0.5, 0.5, 0.25]], "relaxed_in": "r²SCAN", "starting_structure": "a calculated one from the Alexandria database"}, "ground_state": {"method": "r²SCAN", "program": "dft", "energy_above_hull_meV_per_atom": 51}, "notes_on_the_results": {"notes": ["The magnetic order is undecided, since the lowest states are too close to rank with confidence. The values are for one of them. Spins are opposed in half of the Co–Co pairs at 2.70 Å. The spins form (111) layers 1.7 Å apart, two up and two down. DFT often gives a metal weak moments that the real one lacks, so this one's may not be real.", "This is the lowest state found from ten collinear starts. With the full k-points, and relaxed only where that promised a gain, this state lies 0.4 meV per Co below the state without moments. Relaxing this order promised next to no gain, so its structure is the one to which the parallel start relaxed."]}}